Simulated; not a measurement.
{"formula": "LaCo2As2", "space_group": "P4/nmm", "property": "electric field gradients and quadrupole couplings", "method": {"name": "r²SCAN", "program": "dft", "known_error": "In our tests on 74 crystals, none a known magnet or with a U, 83 quadrupole couplings lay typically 10% from the measured ones, but small ones can be far off, and in four salts with nearly degenerate d orbitals Fe's Mössbauer splittings were mostly 1.6 to 3 times too large."}, "notes": ["The gradients are for atoms at rest. Vzz is the tensor's principal value of largest size. A coupling is the size of eQVzz/h, for the isotope's tabulated quadrupole moment Q (Stone, IAEA, INDC(NDS)-0833, 2021). A site's number counts its element's sites in the structure's order.", "The gradients are those of the magnetic state, whose order, uneven filling of the orbitals or slight distortion can give a site a gradient or an asymmetry that the structure's symmetry forbids. Where it makes a site's atoms differ, the largest is given. An NQR line leaves out the hyperfine field of that order, which would split it.", "The remaining notes are on the crystal's structure and ground state.", "r²SCAN puts the magnetic metals Cr, Fe and Co too low in energy beside many of their compounds, so one that has been made can seem unstable, most of all where that element is among its competing phases.", "r²SCAN can give a metal moments that are too large, or that the real one lacks, and can choose the wrong order."], "caution": "Some of these results are doubtful; see the notes after them.", "values": {"sites": {"La": {"Vzz_1e21_V_per_m2": -0.74, "asymmetry": 0.0, "isotope": "139La", "quadrupole_coupling_size_MHz": 3.68, "highest_NQR_line_MHz": 0.788}, "Co1": {"Vzz_1e21_V_per_m2": -3.92, "asymmetry": 0.0, "isotope": "59Co", "quadrupole_coupling_size_MHz": 39.8, "highest_NQR_line_MHz": 8.53}, "Co2": {"Vzz_1e21_V_per_m2": -4.13, "asymmetry": 0.0, "isotope": "59Co", "quadrupole_coupling_size_MHz": 42.0, "highest_NQR_line_MHz": 8.99}, "As1": {"Vzz_1e21_V_per_m2": -9.87, "asymmetry": 0.0, "Vzz_axis": "along c", "isotope": "75As", "quadrupole_coupling_size_MHz": 74.3, "highest_NQR_line_MHz": 37.1}, "As2": {"Vzz_1e21_V_per_m2": 1.22, "asymmetry": 0.0, "Vzz_axis": "along c (towards a neighbouring Co)", "isotope": "75As", "quadrupole_coupling_size_MHz": 9.18, "highest_NQR_line_MHz": 4.59}}}, "structure": {"origin_choice": 2, "cell": {"a": 4.212, "c": 9.411}, "sites": [["La", "2c", 0.25, 0.25, 0.2511], ["Co", "2a", 0.75, 0.25, 0], ["Co", "2c", 0.25, 0.25, 0.6111], ["As", "2b", 0.75, 0.25, 0.5], ["As", "2c", 0.25, 0.25, 0.8705]], "relaxed_in": "r²SCAN", "starting_structure": "a calculated one from the Open Quantum Materials Database"}, "ground_state": {"method": "r²SCAN", "program": "dft", "energy_above_hull_meV_per_atom": 85, "magnetic_order": "ferromagnetic", "kind_of_order_is_decided_in_this_method": false}, "notes_on_the_results": {"notes": ["By Löwdin's projections, As1's p orbital along the axis of Vzz holds 1.31 electrons, and the two across it 1.15 each on average; As2's p orbital along the axis of Vzz holds 1.27 electrons, and the two across it 1.28 each on average. These counts move charge from anions to cations, so they compare only between sites with like neighbours, and to about 0.03 electron. In our tests an imbalance of under 0.2 electron followed the gradient poorly.", "At La, Co1 and Co2, a coarser mesh of k-points may change the gradient by up to a quarter, or by 0.04 × 10²¹ V/m² where it is small.", "The remaining notes are on the crystal's structure and ground state.", "Another structure of this formula, one from the Materials Project in space group I4/mmm, lies 26 meV per atom below the crystal.", "The magnetic order is undecided, since the lowest states are too close to rank with confidence."]}, "run_times": {"this_property": ["r²SCAN single point with electric field gradients, 2 runs (10 atoms, spin-polarised): 48 s (1,152 k-points) and 69 s (2,352 k-points) on 16 vCPUs (AMD EPYC).", "r²SCAN single point (10 atoms, 576 k-points, spin-polarised): 30 s on 16 vCPUs (AMD EPYC).", "Together these used 39 vCPU-minutes."]}}